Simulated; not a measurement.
{"formula": "Cs3Sn2I5Cl2", "space_group": "I4/mmm", "property": "Bader charges", "method": {"name": "r²SCAN+rVV10, with Bader's analysis of the density", "program": "our DFT code", "known_error": "In our tests on over 100 crystals, our DFT code's and VASP's mean charges of an element differed by 0.01 e in the median, and by about 0.3 e at most, in perchlorates, where our DFT code's match a calculation with all the electrons."}, "notes": ["A Bader charge is not an oxidation state: in a salt it's usually smaller, and in an alloy it also counts how the atoms share the space.", "Our own script averages the atoms' charges, and gives any maximum of the density on a bond between two like atoms of a non-metal or metalloid to those atoms.", "The values leave out spin–orbit coupling.", "The remaining notes are on the crystal's structure and ground state.", "With spin–orbit coupling a gap in r²SCAN+rVV10 is usually too narrow, so it needn't be nearer the real one than the gap without."], "caution": "The crystal's structure or ground state is in some doubt; see the notes after the results.", "structure": {"cell": {"a": 6.18, "c": 29.297}, "sites": [["Cs", "2a", 0, 0, 0], ["Cs", "4e", 0, 0, 0.1853], ["Sn", "4e", 0, 0, 0.3908], ["I", "2b", 0, 0, 0.5], ["I", "8g", 0, 0.5, 0.1032], ["Cl", "4e", 0, 0, 0.2995]], "relaxed_in": "r²SCAN+rVV10", "starting_structure": "a calculated one from the Alexandria database"}, "values": {"mean_charges_e": {"Cs": 0.87, "Sn": 1.04, "I": -0.63, "Cl": -0.78}, "mean_basin_volumes_Å3": {"Cs": 43.3, "Sn": 23.1, "I": 52.2, "Cl": 40.8}}, "ground_state": {"method": "r²SCAN+rVV10", "program": "our DFT code", "energy_above_hull_meV_per_atom": 64, "magnetic_order": "none"}, "notes_on_the_results": {"notes": ["The basins leave out 7% of the cell, where the density is under 0.001 electrons per bohr³.", "The remaining notes are on the crystal's structure and ground state.", "At its size, the gap in r²SCAN+rVV10 is typically 20 to 40% too narrow, by our tests, and can be under half the real one."]}, "run_times": {"this_property": ["Our DFT code, r²SCAN+rVV10 single point with Bader charges (12 atoms, 72 k-points): 40 s on 4 vCPUs (Intel Xeon)."]}}